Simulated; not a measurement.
{"formula": "SrPb", "space_group": "Cmcm", "property": "plasma frequency and Fermi velocity", "method": {"name": "r²SCAN", "program": "The DFT code and BoltzTraP2 26.3.1", "known_error": "In our tests on 28 metals, its plasma frequencies missed the measured ones by 13% in the median and were mostly too high, most of all in the magnets Fe and FeSn, at 1.7 and 2.6 times the measured."}, "notes": ["BoltzTraP2 interpolated the bands from 622 irreducible k-points. The sums over the Fermi surface are at 300 K, without spin–orbit coupling. The plasma frequency is Drude's, unscreened. All electrons are taken to have one mean free path λ, which isn't calculated. Correlations that make electrons heavier are left out."], "caution": "The crystal's structure or ground state is in some doubt; see the notes after the results.", "values": {"plasma_frequency_eV": 2.88, "rms_fermi_velocity_1e5_m_per_s": 5.84, "resistivity_times_mean_free_path_1e-16_ohm_m2": 37.4, "lowest_plasma_frequency_eV": 2.02, "highest_plasma_frequency_eV": 3.51, "resistivity_times_mean_free_path_along_best_axis_1e-16_ohm_m2": 27.4, "resistivity_times_mean_free_path_along_worst_axis_1e-16_ohm_m2": 64.2}, "structure": {"cell": {"a": 5.112, "b": 12.251, "c": 4.667}, "sites": [["Sr", "4c", 0, 0.1326, 0.25], ["Pb", "4c", 0, 0.4157, 0.25]], "relaxed_in": "r²SCAN", "starting_structure": "a measured one from the Crystallography Open Database"}, "ground_state": {"method": "r²SCAN", "program": "dft", "energy_above_hull_meV_per_atom": 0, "magnetic_order": "none"}, "notes_on_the_results": {"notes": ["The plasma frequency is 3.51 eV along c, 2.90 along a and 2.02 along b, with a root mean square of 2.88. On their own k-mesh, these sums have 0.34 states per eV and atom at the Fermi level.", "The resistivity times λ is 27.4 × 10⁻¹⁶ Ω m² along c, 35.4 along a and 64.2 along b, with a harmonic mean of 37.4.", "The remaining notes are on the crystal's structure and ground state.", "Only estimates put some other structures of this formula higher, so one may still be lower. They rest partly on a stored DFT result in the DFT code's r²SCAN+rVV10, shifted by a fit to the scale of the DFT code's r²SCAN, and partly on a structure that a learned potential relaxed, and DFT didn't."]}, "run_times": {"this_property": ["r²SCAN single point with band energies, 4 runs (4 atoms, 336 k-points): from 12 s (bands at 99 k-points) to 13 s (bands at 320 k-points) on 4 vCPUs (AMD EPYC), summing to 49 s.", "r²SCAN single point with band energies (4 atoms, 336 k-points, bands at 622 k-points): 8 s on 16 vCPUs (AMD EPYC).", "BoltzTraP2, band interpolation and Boltzmann transport, 3 runs (4 atoms, 3 bands): from 4 s (99 irreducible k-points) to 6 s (622 irreducible k-points) on 4 vCPUs (AMD EPYC), summing to 15 s.", "Together these used 6.4 vCPU-minutes."]}}